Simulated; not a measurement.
{"series": "Core levels of the products of the adsorption of ClF3 on monoclinic HfO₂(001)", "what_changes": "how the surface is ended", "about": "These values are gathered from the members' own records, and the series may have further members that aren't given here. A pair of members is compared in the methods that have both. The methods disagree on it if two put it in opposite orders, each by more than any stated margin, and it's otherwise too close to tell if one is within that margin. Signs are counted likewise. A percentage is null where the mean size is within the margin. Agreement between methods doesn't show that they're right.", "quantities": [{"quantity": "Cl 2p3/2 binding energy from the clean face's vacuum level, in eV", "methods_and_checks": ["Plane-wave PAW DFT in VASP 6.6.1, as the difference of total energies with and without a core hole, corrected on a surface for the hole's periodic images. Each functional takes the same structure, which r²SCAN+rVV10 in our DFT code relaxed, mostly from a learned potential's proposal. Each element's binding energies are tied to one measured line, so the functionals' agreement on their size shows little, and it's their changes between members that test them. The runs have a frozen core, and on our test molecules r²SCAN's 2p shifts of Al, Si, P and S were on average 6 to 7% larger than all-electron PySCF's, by up to 0.6 eV, and some metals' were off by as large a share or more. A small shift whose initial- and final-state parts nearly cancel can be off by a larger one. A member with unlike atoms of an element gives the sort that its note names. Unless the quantity names an element, that atom can be of another element from one member to the next, as the one that binds comes first. Outside metals each face has its own zero, its vacuum level, so a change of binding energy between faces includes that of their potentials, and spectra wouldn't show it as it stands. Members can differ in their site and coverage, and their own records have the known errors."], "members": [{"member": "bare monoclinic HfO₂(001)", "note": "2p3/2 of Cl in ClF, bonded to F, and to O of the surface; its own record has a doubt; its sort is unchecked against measurements. Its energy was slow to settle, probably as electrons drifted into a level that the hole pulls down, so every functional's value may include some or all of that transfer.", "r²SCAN": 209.35, "HSE06": 209.8, "PBEsol": 209.19}, {"member": "fluorinated monoclinic HfO₂(001), with 7.6 bridging F per nm²", "note": "2p3/2 of Cl in ClF2, bonded to 2 F, and to O of the surface; its own record has a doubt; its sort is unchecked against measurements. Its energy was slow to settle, probably as electrons drifted into a level that the hole pulls down, so every functional's value may include some or all of that transfer. Its values, but for PBEsol's, are from a second start, which stops sooner, with less transfer of electrons, and where a transfer is real the first may be the better.", "HSE06": 210.72, "PBEsol": 209.92}]}, {"quantity": "shift from free ClF3's Cl bonded to 3 F, in eV", "methods_and_checks": ["Plane-wave PAW DFT in VASP 6.6.1, as the difference of total energies with and without a core hole, corrected on a surface for the hole's periodic images. Each functional takes the same structure, which r²SCAN+rVV10 in our DFT code relaxed, mostly from a learned potential's proposal. Each element's binding energies are tied to one measured line, so the functionals' agreement on their size shows little, and it's their changes between members that test them. The runs have a frozen core, and on our test molecules r²SCAN's 2p shifts of Al, Si, P and S were on average 6 to 7% larger than all-electron PySCF's, by up to 0.6 eV, and some metals' were off by as large a share or more. A small shift whose initial- and final-state parts nearly cancel can be off by a larger one. A member with unlike atoms of an element gives the sort that its note names. Unless the quantity names an element, that atom can be of another element from one member to the next, as the one that binds comes first. Outside metals each face has its own zero, its vacuum level, so a change of binding energy between faces includes that of their potentials, and spectra wouldn't show it as it stands. Members can differ in their site and coverage, and their own records have the known errors."], "members": [{"member": "bare monoclinic HfO₂(001)", "note": "2p3/2 of Cl in ClF, bonded to F, and to O of the surface; counted from free ClF3's Cl bonded to 3 F; its own record has a doubt; its sort is unchecked against measurements. Its energy was slow to settle, probably as electrons drifted into a level that the hole pulls down, so every functional's value may include some or all of that transfer.", "r²SCAN": -3.44, "HSE06": -3.32, "PBEsol": -3.39}, {"member": "fluorinated monoclinic HfO₂(001), with 7.6 bridging F per nm²", "note": "2p3/2 of Cl in ClF2, bonded to 2 F, and to O of the surface; counted from free ClF3's Cl bonded to 3 F; its own record has a doubt; its sort is unchecked against measurements. Its energy was slow to settle, probably as electrons drifted into a level that the hole pulls down, so every functional's value may include some or all of that transfer. Its values, but for PBEsol's, are from a second start, which stops sooner, with less transfer of electrons, and where a transfer is real the first may be the better.", "HSE06": -2.4, "PBEsol": -2.66}]}, {"quantity": "F 1s binding energy from the clean face's vacuum level, in eV", "methods_and_checks": ["Plane-wave PAW DFT in VASP 6.6.1, as the difference of total energies with and without a core hole, corrected on a surface for the hole's periodic images. Each functional takes the same structure, which r²SCAN+rVV10 in our DFT code relaxed, mostly from a learned potential's proposal. Each element's binding energies are tied to one measured line, so the functionals' agreement on their size shows little, and it's their changes between members that test them. The runs have a frozen core, and on our test molecules r²SCAN's 2p shifts of Al, Si, P and S were on average 6 to 7% larger than all-electron PySCF's, by up to 0.6 eV, and some metals' were off by as large a share or more. A small shift whose initial- and final-state parts nearly cancel can be off by a larger one. A member with unlike atoms of an element gives the sort that its note names. Unless the quantity names an element, that atom can be of another element from one member to the next, as the one that binds comes first. Outside metals each face has its own zero, its vacuum level, so a change of binding energy between faces includes that of their potentials, and spectra wouldn't show it as it stands. Members can differ in their site and coverage, and their own records have the known errors."], "members": [{"member": "bare monoclinic HfO₂(001)", "note": "1s of F, bonded to 2 Hf of the surface; the mean of 1 at 690.44 and 1 at 691.20 in r²SCAN; its sort is unchecked against measurements", "r²SCAN": 690.82, "HSE06": 690.77, "PBEsol": 690.81}, {"member": "fluorinated monoclinic HfO₂(001), with 7.6 bridging F per nm²", "note": "1s of F, bonded to Hf of the surface; its sort is unchecked against measurements", "r²SCAN": 689.89, "HSE06": 689.84, "PBEsol": 689.93}, {"member": "aminated monoclinic HfO₂(001), with 3.8 bridging NH₂ and 3.8 bridging OH per nm²", "note": "1s of F, bonded to Hf of the surface; its sort is unchecked against measurements", "r²SCAN": 688.04, "HSE06": 687.94, "PBEsol": 688.1}, {"member": "hydroxylated monoclinic HfO₂(001), with 7.6 bridging OH per nm²", "note": "1s of F, bonded to Hf of the surface; its sort is unchecked against measurements", "r²SCAN": 688.65, "HSE06": 688.59, "PBEsol": 688.7}], "agreement": {"margin": 0.1, "all methods": {"on_each_member's_sign": {"agree": 4, "disagree": 0}, "on_each_pair's_order": {"agree": 6, "disagree": 0}}, "HSE06 against r²SCAN": {"on_each_member's_sign": {"agree": 4, "disagree": 0}, "on_each_pair's_order": {"agree": 6, "disagree": 0}, "mean_difference": -0.065, "mean_absolute_difference_as_percent_of_the_mean_size": 0.0, "mean_absolute_difference_in_changes_between_members_as_percent_of_their_mean_size": 1.7}, "PBEsol against r²SCAN": {"on_each_member's_sign": {"agree": 4, "disagree": 0}, "on_each_pair's_order": {"agree": 6, "disagree": 0}, "mean_difference": 0.035, "mean_absolute_difference_as_percent_of_the_mean_size": 0.0, "mean_absolute_difference_in_changes_between_members_as_percent_of_their_mean_size": 2.3}}}, {"quantity": "shift from free ClF3's F bonded to Cl, in eV", "methods_and_checks": ["Plane-wave PAW DFT in VASP 6.6.1, as the difference of total energies with and without a core hole, corrected on a surface for the hole's periodic images. Each functional takes the same structure, which r²SCAN+rVV10 in our DFT code relaxed, mostly from a learned potential's proposal. Each element's binding energies are tied to one measured line, so the functionals' agreement on their size shows little, and it's their changes between members that test them. The runs have a frozen core, and on our test molecules r²SCAN's 2p shifts of Al, Si, P and S were on average 6 to 7% larger than all-electron PySCF's, by up to 0.6 eV, and some metals' were off by as large a share or more. A small shift whose initial- and final-state parts nearly cancel can be off by a larger one. A member with unlike atoms of an element gives the sort that its note names. Unless the quantity names an element, that atom can be of another element from one member to the next, as the one that binds comes first. Outside metals each face has its own zero, its vacuum level, so a change of binding energy between faces includes that of their potentials, and spectra wouldn't show it as it stands. Members can differ in their site and coverage, and their own records have the known errors."], "members": [{"member": "bare monoclinic HfO₂(001)", "note": "1s of F, bonded to 2 Hf of the surface; the mean of 1 at -2.72 and 1 at -1.96 in r²SCAN; counted from free ClF3's F bonded to Cl (the mean of 3 such atoms, at 693.16 eV in r²SCAN, which lie from 692.35 to 694.77); its sort is unchecked against measurements", "r²SCAN": -2.34, "HSE06": -2.34, "PBEsol": -2.37}, {"member": "fluorinated monoclinic HfO₂(001), with 7.6 bridging F per nm²", "note": "1s of F, bonded to Hf of the surface; counted from free ClF3's F bonded to Cl (the mean of 3 such atoms, at 693.16 eV in r²SCAN, which lie from 692.35 to 694.77); its sort is unchecked against measurements", "r²SCAN": -3.27, "HSE06": -3.28, "PBEsol": -3.24}, {"member": "aminated monoclinic HfO₂(001), with 3.8 bridging NH₂ and 3.8 bridging OH per nm²", "note": "1s of F, bonded to Hf of the surface; counted from free ClF3's F bonded to Cl (the mean of 3 such atoms, at 693.16 eV in r²SCAN, which lie from 692.35 to 694.77); its sort is unchecked against measurements", "r²SCAN": -5.12, "HSE06": -5.17, "PBEsol": -5.08}, {"member": "hydroxylated monoclinic HfO₂(001), with 7.6 bridging OH per nm²", "note": "1s of F, bonded to Hf of the surface; counted from free ClF3's F bonded to Cl (the mean of 3 such atoms, at 693.16 eV in r²SCAN, which lie from 692.35 to 694.77); its sort is unchecked against measurements", "r²SCAN": -4.51, "HSE06": -4.52, "PBEsol": -4.48}], "agreement": {"margin": 0.1, "all methods": {"on_each_member's_sign": {"agree": 4, "disagree": 0}, "on_each_pair's_order": {"agree": 6, "disagree": 0}}, "HSE06 against r²SCAN": {"on_each_member's_sign": {"agree": 4, "disagree": 0}, "on_each_pair's_order": {"agree": 6, "disagree": 0}, "mean_difference": -0.0175, "mean_absolute_difference_as_percent_of_the_mean_size": 0.5, "mean_absolute_difference_in_changes_between_members_as_percent_of_their_mean_size": 1.6}, "PBEsol against r²SCAN": {"on_each_member's_sign": {"agree": 4, "disagree": 0}, "on_each_pair's_order": {"agree": 6, "disagree": 0}, "mean_difference": 0.0175, "mean_absolute_difference_as_percent_of_the_mean_size": 0.9, "mean_absolute_difference_in_changes_between_members_as_percent_of_their_mean_size": 2.2}}}, {"quantity": "shift from the substrate's own line, of a surface atom that the species has changed, in eV", "methods_and_checks": ["Plane-wave PAW DFT in VASP 6.6.1, as the difference of total energies with and without a core hole, corrected on a surface for the hole's periodic images. Each functional takes the same structure, which r²SCAN+rVV10 in our DFT code relaxed, mostly from a learned potential's proposal. Each element's binding energies are tied to one measured line, so the functionals' agreement on their size shows little, and it's their changes between members that test them. The runs have a frozen core, and on our test molecules r²SCAN's 2p shifts of Al, Si, P and S were on average 6 to 7% larger than all-electron PySCF's, by up to 0.6 eV, and some metals' were off by as large a share or more. A small shift whose initial- and final-state parts nearly cancel can be off by a larger one. A member with unlike atoms of an element gives the sort that its note names. Unless the quantity names an element, that atom can be of another element from one member to the next, as the one that binds comes first. Outside metals each face has its own zero, its vacuum level, so a change of binding energy between faces includes that of their potentials, and spectra wouldn't show it as it stands. Members can differ in their site and coverage, and their own records have the known errors."], "members": [{"member": "bare monoclinic HfO₂(001)", "note": "4f7/2 of surface Hf bonded to 5 O, and to F of the species; its sort is unchecked against measurements", "r²SCAN": 0.17, "HSE06": 0.18, "PBEsol": 0.19}, {"member": "fluorinated monoclinic HfO₂(001), with 7.6 bridging F per nm²", "note": "4f7/2 of surface Hf bonded to 4 O and 2 F, and to F of the species; its sort is unchecked against measurements", "r²SCAN": 0.39, "HSE06": 0.41, "PBEsol": 0.37}, {"member": "aminated monoclinic HfO₂(001), with 3.8 bridging NH₂ and 3.8 bridging OH per nm²", "note": "4f7/2 of surface Hf bonded to 5 O and N, and to F of the species; the mean of 1 at -0.12 and 1 at 0.30 in r²SCAN; its sort is unchecked against measurements", "r²SCAN": 0.09, "HSE06": 0.1, "PBEsol": 0.08}, {"member": "hydroxylated monoclinic HfO₂(001), with 7.6 bridging OH per nm²", "note": "4f7/2 of surface Hf bonded to 6 O, and to F of the species; the mean of 1 at -0.15 and 1 at 0.66 in r²SCAN; its sort is unchecked against measurements", "r²SCAN": 0.26, "HSE06": 0.28, "PBEsol": 0.25}], "agreement": {"margin": 0.1, "all methods": {"on_each_member's_sign": {"agree": 3, "disagree": 0, "too_close_to_tell": 1}, "on_each_pair's_order": {"agree": 4, "disagree": 0, "too_close_to_tell": 2}}, "HSE06 against r²SCAN": {"on_each_member's_sign": {"agree": 3, "disagree": 0, "too_close_to_tell": 1}, "on_each_pair's_order": {"agree": 4, "disagree": 0, "too_close_to_tell": 2}, "mean_difference": 0.015, "mean_absolute_difference_as_percent_of_the_mean_size": 6.6, "mean_absolute_difference_in_changes_between_members_as_percent_of_their_mean_size": 4.0}, "PBEsol against r²SCAN": {"on_each_member's_sign": {"agree": 3, "disagree": 0, "too_close_to_tell": 1}, "on_each_pair's_order": {"agree": 4, "disagree": 0, "too_close_to_tell": 2}, "mean_difference": -0.005, "mean_absolute_difference_as_percent_of_the_mean_size": 6.6, "mean_absolute_difference_in_changes_between_members_as_percent_of_their_mean_size": 12.1}}}]}